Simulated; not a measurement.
{"formula": "EuYAuTe3", "space_group": "Cmcm", "property": "Mössbauer parameters", "of": {"nucleus": "197Au"}, "method": {"name": "r²SCAN+rVV10", "program": "dft", "known_error": "Those of linear gold(I) were 11 to 38% too small, and those of square-planar gold(III) up to 1.9 mm/s off, most of all where the measured one is near zero. These runs use the DFT code's usual PAW data, as the ground state did."}, "notes": ["The hyperfine field rests on the calculated magnetic order, leaves out its orbital and dipolar parts, which can be as large, and isn't given as a value. It has hardly been tested at this nucleus, and may be several times off.", "Spin–orbit coupling is left out, which can move the gradients at and beside Eu, Au and Te. In our tests it moved some heavy elements' by next to nothing, and Bi's in Bi₂Se₃ by over half.", "The gradients are those of the magnetic state, whose order, uneven filling of the orbitals or slight distortion can give a site a gradient or an asymmetry that the structure's symmetry forbids.", "The remaining notes are on the crystal's structure and ground state.", "r²SCAN can make the volume of a compound of divalent Eu 5% too small.", "r²SCAN puts europium's filled 4f states too high, so the real gap may be much wider than r²SCAN's.", "The ground state's two gaps alone don't show whether spin–orbit coupling has inverted the bands.", "With spin–orbit coupling a gap in r²SCAN+rVV10 is usually too narrow, unless the bands are inverted, so it needn't be nearer the real one than the gap without.", "r²SCAN+rVV10 can choose the wrong magnetic order, or give one to a crystal that really has none."], "caution": "The crystal's structure or ground state is in some doubt; see the notes after the results.", "values": {"sites": {"Au": {"isomer_shift_mm_per_s": null, "quadrupole_splitting_mm_per_s": 0.71, "Vzz_1e21_V_per_m2": 6.35, "asymmetry": 0.61, "Vzz_axis": "along a", "contact_hyperfine_field_T": null}}}, "structure": {"cell": {"a": 4.321, "b": 14.478, "c": 11.292}, "sites": [["Eu", "4c", 0, 0.2342, 0.25], ["Y", "4a", 0, 0, 0], ["Au", "4c", 0, 0.5323, 0.25], ["Te", "4c", 0, 0.9085, 0.25], ["Te", "8f", 0, 0.3536, 0.5559]], "relaxed_in": "r²SCAN+rVV10", "starting_structure": "a calculated one from the Alexandria database"}, "ground_state": {"method": "r²SCAN+rVV10", "program": "dft", "energy_above_hull_meV_per_atom": 14, "magnetic_order": "ferromagnetic", "kind_of_order_is_decided_in_this_method": false}, "notes_on_the_results": {"notes": ["The parameters are for atoms at rest. Velocities are for the γ ray of 77.3 keV. The splitting has the sign of eQVzz, for the ground level's tabulated quadrupole moment Q of +547 mb (Stone, IAEA, INDC(NDS)-0833, 2021).", "At Au the isomer shift comes out as −0.35 mm/s.", "At Au the calculation gives a contact hyperfine field of +3.6 T, counted as positive along the crystal's net spin moment.", "By Löwdin's projections in the DFT code, Au's d orbitals hold 9.75 electrons, and dxy + dx²−y² − (dxz + dyz)/2 − dz² is −0.01, with z along the axis of Vzz. These counts move charge from anions to cations, so they compare only between sites with like neighbours, and to about 0.03 electron. A positive imbalance makes Vzz more positive, but uneven p orbitals, which aren't counted, often outweigh it.", "The isomer shift is against a source in Pt, from the density at the nucleus by a straight line that is fitted to the measured shifts of 12 sites. It misses those by nearly a fifth of their range, so the shift isn't given as a value.", "The remaining notes are on the crystal's structure and ground state.", "The magnetic order is undecided, since the lowest states are too close to rank with confidence.", "The gap depends on the order: in r²SCAN+rVV10 and on the same k-points, another state, with opposed spins and no net moment, has a gap that is 0.13 eV wider."]}, "run_times": {"this_property": ["r²SCAN+rVV10 single point with electric field gradients (12 atoms, 120 k-points, spin-polarised): 89 s on 4 vCPUs (Intel Xeon).", "r²SCAN+rVV10 single point (12 atoms, 120 k-points, spin-polarised): 55 s on 16 vCPUs (Intel Xeon).", "Together these used 21 vCPU-minutes."]}}